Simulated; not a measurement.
{"formula": "Ag3Cr2O8", "space_group": "Cmce", "property": "magnetic ground state among collinear orders", "method": {"name": "r²SCAN", "program": "dft", "known_error": "On oxides and halides that come out as metals without a U in our tests, it told rightly whether a magnet has a net moment or is an antiferromagnet in 25 of 44, and gave moments to 32 of 38 that have no magnetic order. Its competing phases and elements may have used any of our builds. Put on one zero, their energies agreed within 0.13 meV per atom in nine of ten, but about one magnetic run in fifty ended in another state."}, "notes": ["The moments are spins alone, and a site's is that within a sphere whose radius is about 0.4 of its atom's shortest bond.", "A label such as Ag1 counts that element's sites, in the structure's order.", "Without a U, r²SCAN can turn an insulating oxide or halide with moments into a metal.", "r²SCAN can give a metal moments that are too large, or that the real one lacks, and can choose the wrong order."], "caution": "Some of these results are doubtful; see the notes after them.", "structure": {"cell": {"a": 6.709, "b": 12.321, "c": 8.462}, "sites": [["Ag", "4a", 0, 0, 0], ["Ag", "8e", 0.25, 0.1289, 0.25], ["Cr", "8f", 0, 0.1288, 0.614], ["O", "8f", 0, 0.0222, 0.7357], ["O", "8f", 0, 0.2423, 0.7163], ["O", "16g", 0.203, 0.1238, 0.5038]], "relaxed_in": "r²SCAN", "starting_structure": "a calculated one from the Alexandria database"}, "values": {"magnetic_order": "ferromagnetic", "kind_of_order_is_decided_in_this_method": false, "net_moment_μB_per_formula_unit": 0.94, "magnetisation_T": 0.063, "site_moments_μB": {"Ag1": 0.04, "Ag2": 0.22, "Cr": -0.04, "O1": 0.03, "O2": 0.03, "O3": 0.08}, "spin_polarisation_at_fermi_level_percent": -54, "list_of_orders": [{"order": "parallel spins", "energy_meV_per_magnetic_atom": 0}, {"order": "spins opposed in half of the Ag2–Ag2 pairs at 3.35 Å, half at 5.18 Å and half at 5.29 Å", "energy_meV_per_magnetic_atom": 0.5}, {"order": "spins opposed in none of the Ag2–Ag2 pairs at 3.35 Å, all at 5.18 Å and all at 5.29 Å", "energy_meV_per_magnetic_atom": 1.8}, {"order": "spins opposed in none of the Ag2–Ag2 pairs at 3.35 Å, all at 5.18 Å and none at 5.29 Å", "energy_meV_per_magnetic_atom": 3.3}]}, "ground_state": {"method": "r²SCAN", "program": "dft", "energy_above_hull_meV_per_atom": 23}, "notes_on_the_results": {"notes": ["By their coarse meshes of k-points, the list's energies can be several meV off.", "The polarisation is averaged over about 0.1 eV, and is negative since it favours the minority spin.", "The magnetic order is undecided, since the lowest states are too close to rank with confidence. One of them has opposed spins and no net moment, and the values are for another.", "This is the lowest state found from 21 collinear starts. The list's distances and energies, per magnetic atom, are from rougher runs with fewer k-points, on the structure relaxed from parallel spins. The list leaves out the state without moments, which lies at +6.8. The atoms that count as magnetic here are 2/3 of the Ag.", "The ground state's Fermi level lies about 0.5 eV below a gap of about 1.2 eV, with 2 holes between them for every 26 atoms. The majority spin has a gap of 1.66 eV, with the Fermi level within 0.05 eV of its lower edge."]}}